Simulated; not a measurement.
{"formula": "Sr2NiNbO6", "space_group": "C2/m", "property": "orbital make-up of the electronic states", "method": {"name": "r²SCAN+U (U = 2.4 eV on Ni), with Löwdin's projections of the states", "program": "our DFT code", "known_error": "In our tests on eleven compounds of Cr to Ni, VASP's U, which acts on other orbitals than our DFT code's, gave the d states 1 to 9 points more of the valence edge, in one made the lowest empty state another band's, and moved the d states' centre up by up to 0.4 eV and the anion's p down by up to 0.6 in the five where those were compared, while another choice of orbitals often changes a share by 10 to 60% of itself."}, "notes": ["Our DFT code projects the states on free atoms' orbitals, made orthogonal by Löwdin's method, and our own script averages over energy, so counts and shares are approximate.", "A shell's centre is the mean energy of the middle 80% of its filled states, over all its element's atoms, and its marks are the means around their 10% and 90% points. Its count includes its share of the bonds, so a formally empty shell has one too.", "What a shell has below the lowest energy that is counted, as in the 2s bands of N, O and F, is left out, so its count can be short.", "Energies are from the Fermi level, and states are counted down to −12 eV. A shell may have gaps between its marks, so its centre is a mean and needn't be a level. Weight in a distant band can pull a mark far out, and the centre too.", "The U lowers the filled states of the shell that it acts on and raises the empty ones, so these figures depend on its size.", "Densities of states are of both spins, and are converged to about 5%, except beside narrow peaks and in dips. Those at the Fermi level are averaged over about 0.1 eV, so beside a steep edge they take in its tail.", "The rest of the states lies in shells that aren't named, such as most elements' outer s, or in no orbital, as between the atoms. Most metals' empty p shells aren't projected on, so their neighbours' counts and shares take in part of that weight.", "The empty d shell of Sr is projected on for the shares, and not for the counts.", "The d shell of Sr is wide enough to take in part of the neighbours' states, so its weight at the Fermi level can be too high.", "The remaining notes are on the crystal's structure and ground state.", "r²SCAN+U can choose the wrong magnetic order, or give one to a crystal that really has none."], "caution": "The crystal's structure or ground state is in some doubt; see the notes after the results.", "structure": {"cell": {"a": 9.603, "b": 5.55, "c": 5.568, "beta": 125.43}, "sites": [["Sr", "4i", 0.2503, 0, 0.7509], ["Ni", "2a", 0, 0, 0], ["Nb", "2d", 0, 0.5, 0.5], ["O", "4i", 0.2491, 0, 0.2801], ["O", "8j", 0.0157, 0.2497, 0.7658]], "relaxed_in": "r²SCAN+U (U = 2.4 eV on Ni)", "starting_structure": "a calculated one from the Alexandria database"}, "values": {"filled_shells": {"Ni 3d": {"electrons_per_atom": 8.0, "centre_eV": -3.47, "lower_mark_eV": -5.5, "upper_mark_eV": -1.1}, "Nb 4d": {"electrons_per_atom": 2.6, "centre_eV": -4.18, "lower_mark_eV": -5.6, "upper_mark_eV": -2.5}, "O 2p": {"electrons_per_atom": 5.1, "centre_eV": -2.7, "lower_mark_eV": -5.1, "upper_mark_eV": -0.9}}, "states_at_the_fermi_level_per_eV_per_atom": 0.14, "mean_states_per_eV_per_atom_in_ranges_from_the_fermi_level": {"−1.5 to 0 eV": 0.65, "−0.3 to 0 eV": 0.13, "0 to 0.3 eV": 0.16, "0 to 1.5 eV": 0.067}, "shares_at_the_fermi_level_percent": {"O 2p": 63, "Ni 3d": 28, "Nb 4d": 3, "the rest": 6}, "states_at_the_fermi_level_per_eV_per_atom_of_its_element": {"Sr 4d": 0.002, "Ni 3d": 0.39, "Nb 4d": 0.038, "O 2p": 0.14}}, "ground_state": {"method": "r²SCAN+U", "program": "our DFT code", "energy_above_hull_meV_per_atom": 9, "magnetic_order": "ferromagnetic", "kind_of_order_is_decided_in_this_method": false}, "notes_on_the_results": {"notes": ["Within 1.5 eV of the Fermi level the density of states, per eV and atom and averaged over about 0.1 eV, is highest (1.41) at the lower end of that range. Within 1.5 eV of the Fermi level it is lowest (0.000) at the upper end of that range.", "The remaining notes are on the crystal's structure and ground state.", "The crystal's relaxation began in space group P2_1/c with 20 atoms in the primitive cell, and ended within 0.03 Å of the higher symmetry of space group C2/m.", "The magnetic order is undecided, since the lowest states are too close to rank with confidence.", "The electrons with a U may settle in several states, and this is the lowest that a search found in this cell.", "The crystal comes out as a metal with its U, which suits insulators: a U favours moments, and an order of charges or orbitals that would open a gap can be missed."]}, "run_times": {"this_property": ["Our DFT code, r²SCAN+U single point with density of states, 2 runs (20 atoms, 245 k-points, 1,296-point k-mesh for the density of states, spin-polarised): 2.6 to 3.4 min each on 16 vCPUs (AMD EPYC).", "Of these, the runs added for the analysis of the shells (methods run: r²SCAN+U) used 54 vCPU-minutes.", "Of these, the runs added for the analysis of the Fermi level (methods run: r²SCAN+U) used 42 vCPU-minutes.", "A calculation may also rest on runs that weren't added for it."]}}